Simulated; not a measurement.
{"formula": "MnV2(PO4)3", "space_group": "C2/c", "property": "lattice thermal conductivity", "of": {"temperature_K": 300}, "method": {"name": "harmonic phonons by finite displacements in r²SCAN+U", "program": "Our DFT code for the forces and phonopy 4.13 for the interpolation, with our own scripts for the force constants and sums", "known_error": "In our tests of r²SCAN, 11 of 136 crystals with a measured structure had an imaginary mode, and in 7 crystals whose lowest mode was at 20i to 73i cm⁻¹, VASP's lay within 9 cm⁻¹ of it."}, "notes": ["The electrons are smeared by 0.15 eV, which weakens any anomaly that comes from the Fermi surface.", "r²SCAN can invent an imaginary mode in a magnetic metal: in our test it gave a stable ferromagnet (hcp Co) a large one, in two programs.", "The k-points can move a metal's low modes far: in our tests a denser mesh raised one by half in one metal, and made a large imaginary one real in another.", "The remaining notes are on the crystal's structure and ground state.", "The crystal's structure is within 0.1 Å of space group R-3c.", "r²SCAN+U can choose the wrong magnetic order, or give one to a crystal that really has none.", "With a U, an order of the d orbitals can distort a crystal far more than it really does."], "caution": "Some of these results are doubtful; see the notes after them.", "values": {"conductivity_W_per_m_K": null}, "structure": {"cell": {"a": 14.715, "b": 8.558, "c": 8.496, "beta": 125.02}, "sites": [["Mn", "4c", 0.25, 0.25, 0], ["V", "8f", 0.1065, 0.2492, 0.1417], ["P", "4e", 0, 0.5404, 0.25], ["P", "8f", 0.1458, 0.1052, 0.5404], ["O", "8f", 0.035, 0.154, 0.5017], ["O", "8f", 0.0617, 0.4424, 0.1909], ["O", "8f", 0.0882, 0.3522, 0.9144], ["O", "8f", 0.1571, 0.1549, 0.3802], ["O", "8f", 0.161, 0.0736, 0.0565], ["O", "8f", 0.2358, 0.1795, 0.7354]], "relaxed_in": "r²SCAN+U (U = 1.7 eV on Mn and 1 eV on V)", "starting_structure": "a calculated one from the Materials Project"}, "ground_state": {"method": "r²SCAN+U", "program": "our DFT code", "energy_above_hull_meV_per_atom": 4, "magnetic_order": "ferrimagnetic", "kind_of_order_is_decided_in_this_method": false}, "notes_on_the_results": {"notes": ["No conductivity was calculated, since the Boltzmann equation needs every phonon to be real.", "The imaginary modes weren't calculated again with more k-points, although too few can make one where the bands are steep.", "There are imaginary modes at 3 of the 6 wavevectors that were calculated. The lowest calculated mode is 146i cm⁻¹ at Γ. It has 84% of its kinetic energy on O and 15% on V. O moves furthest. So the crystal, as calculated, would distort at 0 K, unless zero-point motion prevents it. Heat can make such a structure stable, which harmonic phonons can't show.", "Its d or f orbitals are ordered, and how its modes split depends on which of their states the search found.", "The remaining notes are on the crystal's structure and ground state.", "The crystal's relaxation began in space group R-3c with 36 atoms in the primitive cell, and didn't keep that symmetry.", "The magnetic order is undecided, since the lowest states are too close to rank with confidence.", "The ground state's Fermi level lies about 0.6 eV above a gap of about 0.4 eV, with 4 electrons between them for every 36 atoms, and about 0.2 eV below a gap of about 0.5 eV, with 2 holes between them for every 36 atoms.", "The crystal comes out as a metal with its U, which suits insulators: a U favours moments, and an order of charges or orbitals that would open a gap can be missed."]}, "run_times": {"this_property": ["Our DFT code, r²SCAN+U single point, 255 runs (spin-polarised): from 71 s (36 atoms, 128 k-points) to 18 min (72 atoms, 64 k-points) on 16 vCPUs, summing to 31 h.", "phonopy, phonon spectrum and thermal properties from given force constants (36 atoms): 4 s on 4 vCPUs (AMD EPYC).", "phonopy, phonon density of states from given force constants (36 atoms): 2 s on 4 vCPUs (AMD EPYC).", "Together these used 489 vCPU-hours."]}}